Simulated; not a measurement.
{"formula": "BiFeO3", "space_group": "Pnma", "property": "phonon spectrum", "method": {"name": "harmonic phonons by finite displacements in r²SCAN+U", "program": "Our DFT code for the forces and phonopy 4.13 for the interpolation, with our own scripts for the force constants and sums", "known_error": "In our tests of r²SCAN, 11 of 136 crystals with a measured structure had an imaginary mode, and in 7 crystals whose lowest mode was at 20i to 73i cm⁻¹, VASP's lay within 9 cm⁻¹ of it."}, "notes": ["The force constants are from frozen waves at 8 distinct wavevectors, on a superlattice that is at least 10 Å across.", "The LO–TO splitting is from Born charges and ε∞ found by perturbation theory in our DFT code with PBEsol+U, on the crystal as relaxed in PBEsol+U, with a U of 3.5 eV on Fe, so the longitudinal modes and the highest frequency are less sure than the rest.", "The zone's boundary is listed only where a wave doubles the cell.", "The dispersion's lines are in the reciprocal axes of the conventional cell, and run from Γ up to the wave that doubles the primitive cell. A point with * is interpolated, which is least sure for the lowest branches, and can make a real mode imaginary. At ζ = 0 the longitudinal modes have their shift for that direction.", "A negative frequency is an imaginary one.", "Wavevectors q are in the reciprocal axes of the conventional cell.", "The vibrations are calculated without spin–orbit coupling, which can shift them with such heavy atoms.", "The remaining notes are on the crystal's structure and ground state.", "A real form can lie above another if it is made at high pressure or temperature. DFT can also misrank two forms, as r²SCAN puts rutile above anatase, and hcp Co above bcc.", "In our tests on oxides, the gap in r²SCAN with a U missed measured ones by 0.5 eV on average, and was about as often too wide as too narrow.", "With spin–orbit coupling a gap in r²SCAN+U is usually too narrow, so it needn't be nearer the real one than the gap without.", "r²SCAN+U can choose the wrong magnetic order, or give one to a crystal that really has none."], "caution": "Some of these results are doubtful; see the notes after them.", "structure": {"cell": {"a": 5.664, "b": 7.81, "c": 5.436}, "sites": [["Bi", "4c", 0.0484, 0.25, 0.4916], ["Fe", "4a", 0, 0, 0], ["O", "4c", 0.4719, 0.25, 0.5961], ["O", "8d", 0.1989, 0.5461, 0.6945]], "relaxed_in": "r²SCAN+U (U = 2.5 eV on Fe)", "starting_structure": "a calculated one from the Materials Project"}, "values": {"has_imaginary_modes": true, "most_imaginary_frequency_cm-1": -40, "most_imaginary_at": "q = (0, 1/2, 1/2)", "highest_frequency_cm-1": 616, "optical_frequencies_at_gamma_cm-1": [-24, 53, 56, 64, 71, 73, 74, 87, 95, 106, 107, 130, 140, 162, 191, 195, 205, 210, 222, 224, 225, 243, 243, 245, 268, 278, 281, 284, 287, 289, 289, 304, 309, 312, 315, 318, 323, 326, 358, 360, 385, 389, 392, 398, 400, 438, 449, 454, 462, 482, 482, 487, 491, 498, 561, 582, 616], "frequencies_at_zone_boundary_cm-1": {"q = (0, 1/2, 1/2)": [-40, -40, 50, 50, 64, 64, 74, 74, 77, 77, 77, 77, 117, 117, 176, 176, 178, 178, 206, 206, 215, 215, 231, 231, 240, 240, 246, 246, 260, 260, 270, 270, 280, 280, 296, 296, 312, 312, 317, 317, 365, 365, 366, 366, 424, 424, 425, 425, 438, 438, 442, 442, 480, 480, 508, 508, 597, 597, 603, 603], "q = (1/2, 0, 1/2)": [-12, -12, 52, 52, 53, 53, 53, 53, 66, 66, 123, 123, 154, 154, 156, 156, 178, 178, 186, 186, 200, 200, 212, 212, 219, 219, 238, 238, 258, 258, 275, 275, 293, 293, 317, 317, 332, 332, 348, 348, 349, 349, 352, 352, 397, 397, 437, 437, 458, 458, 472, 472, 493, 493, 504, 504, 556, 556, 594, 594], "q = (1/2, 0, 0)": [10, 10, 56, 56, 62, 62, 64, 64, 75, 75, 97, 97, 148, 148, 170, 170, 174, 174, 183, 183, 208, 208, 224, 224, 240, 240, 247, 247, 258, 258, 260, 260, 298, 298, 315, 315, 324, 324, 353, 353, 355, 355, 363, 363, 417, 417, 426, 426, 435, 435, 467, 467, 486, 486, 489, 489, 581, 581, 601, 601], "q = (1/2, 1/2, 1/2)": [23, 23, 23, 23, 61, 61, 61, 61, 95, 95, 95, 95, 145, 145, 145, 145, 170, 170, 170, 170, 203, 203, 203, 203, 250, 250, 250, 250, 261, 261, 261, 261, 295, 295, 295, 295, 339, 339, 339, 339, 356, 356, 356, 356, 431, 431, 431, 431, 456, 456, 456, 456, 487, 487, 487, 487, 588, 588, 588, 588], "q = (1/2, 1/2, 0)": [35, 35, 35, 35, 65, 65, 65, 65, 88, 88, 88, 88, 160, 160, 160, 160, 180, 180, 180, 180, 222, 222, 222, 222, 249, 249, 249, 249, 259, 259, 259, 259, 297, 297, 297, 297, 338, 338, 338, 338, 359, 359, 359, 359, 432, 432, 432, 432, 441, 441, 441, 441, 477, 477, 477, 477, 601, 601, 601, 601], "q = (0, 0, 1/2)": [36, 36, 38, 38, 59, 59, 60, 60, 75, 75, 91, 91, 120, 120, 140, 140, 196, 196, 196, 196, 208, 208, 215, 215, 235, 235, 252, 252, 258, 258, 268, 268, 289, 289, 309, 309, 334, 334, 344, 344, 352, 352, 356, 356, 408, 408, 419, 419, 426, 426, 483, 483, 483, 483, 504, 504, 576, 576, 607, 607], "q = (0, 1/2, 0)": [48, 48, 55, 55, 57, 57, 70, 70, 85, 85, 104, 104, 117, 117, 138, 138, 187, 187, 214, 214, 217, 217, 222, 222, 244, 244, 255, 255, 264, 264, 274, 274, 295, 295, 299, 299, 322, 322, 332, 332, 374, 374, 378, 378, 390, 390, 425, 425, 456, 456, 457, 457, 470, 470, 488, 488, 571, 571, 607, 607]}, "dispersion_cm-1": {"(ζ, 0, 0)": {"ζ = 0": [-24, 0, 0, 0, 53, 56, 64, 71, 73, 74, 87, 95, 107, 130, 139, 159, 162, 191, 195, 205, 222, 224, 225, 226, 243, 243, 269, 279, 279, 284, 287, 289, 289, 304, 309, 312, 315, 318, 323, 326, 349, 360, 385, 389, 392, 398, 400, 407, 438, 449, 454, 482, 482, 484, 491, 498, 559, 561, 582, 616], "ζ = 1/4*": [9, 30, 34, 57, 61, 64, 65, 69, 77, 78, 86, 97, 107, 121, 152, 165, 178, 179, 188, 206, 207, 227, 228, 231, 238, 241, 251, 255, 262, 269, 278, 282, 299, 303, 311, 315, 317, 321, 330, 339, 351, 359, 378, 378, 397, 405, 407, 437, 441, 443, 446, 483, 484, 486, 489, 489, 567, 576, 584, 614], "ζ = 1/2": [10, 10, 56, 56, 62, 62, 64, 64, 75, 75, 97, 97, 148, 148, 170, 170, 174, 174, 183, 183, 208, 208, 224, 224, 240, 240, 247, 247, 258, 258, 260, 260, 298, 298, 315, 315, 324, 324, 353, 353, 355, 355, 363, 363, 417, 417, 426, 426, 435, 435, 467, 467, 486, 486, 489, 489, 581, 581, 601, 601]}, "(0, ζ, 0)": {"ζ = 0": [0, 0, 0, 53, 56, 64, 71, 73, 74, 87, 95, 106, 107, 130, 139, 150, 164, 191, 195, 205, 210, 222, 224, 225, 243, 245, 269, 278, 281, 281, 284, 287, 289, 289, 304, 309, 315, 318, 323, 326, 358, 360, 385, 389, 392, 398, 400, 422, 438, 449, 462, 462, 482, 482, 487, 498, 558, 561, 582, 616], "ζ = 1/4*": [32, 33, 47, 55, 56, 68, 69, 71, 74, 85, 96, 98, 113, 126, 134, 157, 166, 194, 203, 209, 213, 219, 224, 224, 245, 246, 259, 263, 270, 274, 280, 282, 291, 292, 302, 305, 317, 324, 325, 331, 364, 366, 383, 388, 389, 394, 406, 438, 443, 445, 461, 463, 468, 482, 485, 495, 564, 567, 592, 615], "ζ = 1/2": [48, 48, 55, 55, 57, 57, 70, 70, 85, 85, 104, 104, 117, 117, 138, 138, 187, 187, 214, 214, 217, 217, 222, 222, 244, 244, 255, 255, 264, 264, 274, 274, 295, 295, 299, 299, 322, 322, 332, 332, 374, 374, 378, 378, 390, 390, 425, 425, 456, 456, 457, 457, 470, 470, 488, 488, 571, 571, 607, 607]}, "(0, 0, ζ)": {"ζ = 0": [-24, 0, 0, 0, 53, 56, 68, 71, 73, 74, 95, 106, 107, 130, 139, 161, 162, 191, 195, 207, 210, 222, 224, 243, 243, 245, 269, 277, 279, 281, 284, 289, 289, 289, 305, 309, 312, 315, 318, 323, 358, 360, 385, 389, 392, 398, 400, 438, 449, 454, 462, 464, 482, 482, 487, 491, 549, 561, 582, 616], "ζ = 1/4*": [19, 36, 45, 53, 59, 60, 70, 71, 75, 76, 81, 98, 100, 113, 160, 163, 171, 176, 189, 202, 204, 216, 229, 237, 239, 250, 252, 254, 268, 274, 276, 280, 291, 293, 303, 307, 321, 329, 333, 333, 334, 350, 376, 381, 395, 399, 402, 432, 444, 454, 468, 477, 479, 487, 488, 500, 559, 582, 582, 616], "ζ = 1/2": [36, 36, 38, 38, 59, 59, 60, 60, 75, 75, 91, 91, 120, 120, 140, 140, 196, 196, 196, 196, 208, 208, 215, 215, 235, 235, 252, 252, 258, 258, 268, 268, 289, 289, 309, 309, 334, 334, 344, 344, 352, 352, 356, 356, 408, 408, 419, 419, 426, 426, 483, 483, 483, 483, 504, 504, 576, 576, 607, 607]}}, "density_of_states": {"bin_width_cm-1": 40, "percent_of_modes": [3, 12, 6, 4, 8, 9, 10, 9, 9, 4, 6, 7, 6, 0, 5, 2], "percent_imaginary": 0.6}, "mean_frequency_cm-1": null, "zero_point_energy_meV_per_atom": null, "vibrational_entropy_J_per_K_mol_atoms": null, "isochoric_heat_capacity_J_per_K_mol_atoms": null}, "measured": ["Measured on BiFeO3 (rhombohedral R3c): highest zone-centre phonon 525 cm⁻¹ (bulk sample, E mode, Raman spectroscopy).", "Measured on BiFeO3 (R3c): highest zone-centre phonon 598.84 cm⁻¹ (E mode, highest Raman-active mode)."], "ground_state": {"method": "r²SCAN+U", "program": "our DFT code", "energy_above_hull_meV_per_atom": 23, "magnetic_order": "antiferromagnetic"}, "notes_on_the_results": {"notes": ["There are imaginary modes at 3 of the 8 wavevectors that were calculated. The lowest calculated mode is 40i cm⁻¹ at q = (0, 1/2, 1/2). It has 71% of its kinetic energy on Bi and 28% on O. O moves furthest. So the crystal would distort at 0 K, unless zero-point motion prevents it. Heat can make such a structure stable, which harmonic phonons can't show.", "The optical frequencies at Γ are without the shift of the longitudinal modes, which takes none above the highest.", "The sums over the modes don't count as values, since they need every mode to be real. With every imaginary mode, which is 0.6% of all, taken as a real one of the same size, the sums over the zone give a mean frequency of 279 cm⁻¹, a zero-point energy of 51.9 meV per atom, and at 298 K an entropy of 25.8 and a heat capacity of 20.9 J/(K·mol of atoms). The lowest gap in the spectrum runs from 508 to 549 cm⁻¹.", "The forces are those of its calculated antiferromagnetic order at 0 K.", "The remaining notes are on the crystal's structure and ground state.", "Another structure of this formula, a measured one (COD 2102909) in space group R3c, lies 19 meV per atom below the crystal."]}, "run_times": {"this_property": ["Our DFT code, r²SCAN+U single point, 81 runs (spin-polarised): from 20 s (20 atoms, 128 k-points) to 2.8 min (40 atoms, 64 k-points) on 16 vCPUs (AMD EPYC), summing to 2.3 h.", "Our DFT code, PBEsol+U single point (20 atoms, 36 k-points, spin-polarised): 8 s on 4 vCPUs (AMD EPYC).", "Our DFT code, PBEsol+U single point (20 atoms, 180 k-points, spin-polarised): 10 s on 16 vCPUs (AMD EPYC).", "Our DFT code, PBEsol+U relaxation (20 atoms, 36 k-points, spin-polarised, 6 steps): 15 s on 16 vCPUs (AMD EPYC).", "Our DFT code, PBEsol+U single point with band energies, 3 runs (20 atoms, 180 k-points, spin-polarised): from 17 s (bands at 17 k-points) to 23 s (bands at 93 k-points) on 16 vCPUs (AMD EPYC), summing to 58 s.", "Our DFT code, PBEsol+U DFPT permittivity and Born charges with their ground state (20 atoms, 72 k-points, 384-point k-mesh for the field's response in a reduced basis, spin-polarised): 4.8 min on 16 vCPUs (AMD EPYC).", "phonopy, phonon spectrum and thermal properties from given force constants (20 atoms): 3 s on 4 vCPUs (AMD EPYC).", "phonopy, phonon density of states from given force constants (20 atoms): 2 s on 4 vCPUs (Intel Xeon).", "phonopy, phonon dispersion from given force constants (20 atoms): 2 s on 4 vCPUs (Intel Xeon).", "Together these used 38 vCPU-hours."]}}